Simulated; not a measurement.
{"formula": "Cs2Gd2TeS3", "space_group": "P3m1", "property": "effective masses", "method": {"name": "r²SCAN+rVV10 without spin–orbit coupling or phonons, as the bare bands' conductivity masses, averaged over each edge's carriers at 300 K", "program": "The DFT code and BoltzTraP2 26.3.1", "known_error": "We have no test on magnets, whose masses depend strongly on the functional."}, "notes": ["A carrier's mass is the harmonic mean over directions.", "The distance to the next band is the least at one k-point, among the states within 0.1 eV of the edge.", "The masses are averaged over magnetic domains.", "Spin–orbit coupling on its heavy atoms can change the masses markedly.", "The moments are held in their order, which a real crystal may have lost at 300 K. Another order, even of nearly the same energy, can halve or double a heavy mass.", "Values are capped at 50 mₑ. A heavier mass is only rough, and the interpolation's noise can make it far too light.", "The remaining notes are on the crystal's structure and ground state.", "The gap in r²SCAN+rVV10 is typically 20 to 30% too narrow, by our tests.", "With spin–orbit coupling a gap in r²SCAN+rVV10 is usually too narrow, so it needn't be nearer the real one than the gap without.", "r²SCAN+rVV10 can choose the wrong magnetic order, or give one to a crystal that really has none."], "caution": "The crystal's structure or ground state is in some doubt; see the notes after the results.", "values": {"electron_mass_mₑ": 0.59, "electron_masses_by_direction_mₑ": {"in the ab plane": 0.56, "along c": 0.66}, "electron_density_of_states_mass_mₑ": 1.0, "effective_density_of_conduction_states_at_300_K_per_cm3": 2.6e+19, "distance_to_the_next_conduction_band_of_its_spin_eV": 0.01, "hole_mass_mₑ": 0.86, "hole_masses_by_direction_mₑ": {"in the ab plane": 0.57, "along c": "over 50"}, "hole_density_of_states_mass_mₑ": 1.9, "effective_density_of_valence_states_at_300_K_per_cm3": 6.5e+19, "distance_to_the_next_valence_band_of_its_spin_eV": 0.01}, "structure": {"cell": {"a": 4.197, "c": 16.502}, "sites": [["Cs", "1a", 0, 0, 0], ["Cs", "1b", "1/3", "2/3", 0.4786], ["Gd", "1c", "2/3", "1/3", 0.2391], ["Gd", "1c", "2/3", "1/3", 0.7618], ["Te", "1a", 0, 0, 0.6476], ["S", "1a", 0, 0, 0.3262], ["S", "1b", "1/3", "2/3", 0.1514], ["S", "1b", "1/3", "2/3", 0.847]], "relaxed_in": "r²SCAN+rVV10", "starting_structure": "a calculated one from the Open Quantum Materials Database"}, "ground_state": {"method": "r²SCAN+rVV10", "program": "dft", "energy_above_hull_meV_per_atom": 25, "magnetic_order": "antiferromagnetic", "kind_of_order_is_decided_in_this_method": false}, "notes_on_the_results": {"notes": ["Holes: 0.57 mₑ in the ab plane and over 64000 along c, with a harmonic mean of 0.86. Their density-of-states mass, with all bands and valleys, is 1.89 mₑ. At the edge's own wavevector, the next band of its spin lies 0.01 eV lower. Among the states within 0.1 eV of the edge, that vertical distance is no smaller.", "The magnetic cell is twice as large as the crystal's primitive cell. That folds the bands, so the next band can be the same one, brought from another wavevector.", "The remaining notes are on the crystal's structure and ground state.", "The magnetic order is undecided, since the lowest states are too close to rank with confidence.", "The gap depends on the order: in r²SCAN+rVV10 and on the same k-points, another state, with a net moment of 7.0 μB per formula unit, has a gap that is 0.21 eV narrower."]}, "run_times": {"this_property": ["r²SCAN+rVV10 single point with band energies, 7 runs (16 atoms, 144 k-points, spin-polarised): from 62 s (bands at 1 k-point) to 4.7 min (bands at 254 k-points) on 16 vCPUs (Intel Xeon), summing to 19 min.", "BoltzTraP2, band interpolation and Boltzmann transport (16 atoms, 12 bands, 729 irreducible k-points): 19 s on 4 vCPUs (AMD EPYC).", "Together these used 5.1 vCPU-hours."]}}